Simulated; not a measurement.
{"formula": "CoGaAlO4", "space_group": "P4_1", "property": "piezoelectric response", "method": {"name": "r²SCAN+U (U = 2.3 eV on Co), from the Berry phases and stresses of strained cells, the Born charges and the vibrations at Γ, at 0 K, with those charges from Berry phases, and with the electronic permittivity in HSE06, in its magnetic order", "program": "dft", "known_error": "In our tests of r²SCAN on three crystals like wurtzite, d₃₃ was 2 to 20% from the measured one, and a soft crystal's coefficients, or those whose electrons' and atoms' parts largely cancel, can be much further off; none of those tests was on a magnet."}, "notes": ["Perturbation theory here doesn't take r²SCAN with spin, so the electronic permittivity, on which k² and g rest in part, is HSE06's. In our tests HSE06's electronic permittivity was 5% below the measured one in MnO, and 7 to 25% below PBEsol+U's in four oxides.", "The coefficients are the independent ones of one domain, in Voigt's notation, with x along a and y in the plane of a and b. e is for a held strain, and d for a free crystal. Both change sign in the inverted crystal.", "The remaining notes are on the crystal's structure and ground state.", "In our tests on oxides, the gap in r²SCAN with a U missed measured ones by 0.5 eV on average, and was about as often too wide as too narrow.", "r²SCAN+U can choose the wrong magnetic order, or give one to a crystal that really has none.", "With a U, an order of the d orbitals can distort a crystal far more than it really does."], "caution": "Some of these results are doubtful; see the notes after them.", "values": {"largest_longitudinal_e_C_per_m2": 0.02, "largest_longitudinal_d_pC_per_N": 0.1, "largest_shear_d_pC_per_N": 0.2, "size_of_hydrostatic_d_pC_per_N": 0.1, "largest_longitudinal_g_mV_m_per_N": 1.3, "largest_thickness_coupling_k2_percent": 0.0, "largest_shear_thickness_coupling_k2_percent": 0.0, "largest_clamped_film_e31f_C_per_m2": 0.03, "largest_harvesting_figure_GPa": 0.01, "e_C_per_m2": {"e14": 0.03, "e15": -0.01, "e31": -0.03, "e33": 0.0}, "d_pC_per_N": {"d14": 0.2, "d15": -0.1, "d31": -0.1, "d33": 0.1}, "elastic_constants_GPa": {"C11": 371, "C12": 117, "C13": 166, "C33": 296, "C44": 128, "C66": 76.9, "C16": -0.4}}, "structure": {"cell": {"a": 5.818, "c": 8.104}, "sites": [["Co", "4a", 0.0002, 0.245, 0], ["Ga", "4a", 0.2566, 0.7427, 0.1243], ["Al", "4a", 0.2481, 0.4994, 0.7489], ["O", "4a", 0.0152, 0.7271, 0.7549], ["O", "4a", 0.0178, 0.268, 0.7424], ["O", "4a", 0.2674, 0.4845, 0.9842], ["O", "4a", 0.2697, 0.5138, 0.5149]], "relaxed_in": "r²SCAN+U (U = 2.3 eV on Co)", "starting_structure": "a calculated one from the Open Quantum Materials Database"}, "ground_state": {"method": "r²SCAN+U", "program": "dft", "energy_above_hull_meV_per_atom": 6, "magnetic_order": "antiferromagnetic"}, "notes_on_the_results": {"notes": ["The longitudinal e is largest in size along any direction 55° from c, at −0.02 C/m². Of that, −0.01 comes from the electrons with the atoms held, and −0.01 from the atoms' shifts.", "A plate's most nearly longitudinal thickness vibration has a coupling k² of under 0.1%, however the plate is cut. A shear thickness vibration's k² is under 0.1% in any cut.", "In a film that its substrate holds in the plane, the transverse coefficient e₃₁,f, which is the charge on its faces for a stretch in the plane, is up to 0.03 C/m² in size, with the film's normal along (x, y, z) = (0.45, 0.87, 0.19). The harvesting figure e₃₁,f²/ε is under 0.1 GPa.", "In size, the largest longitudinal d is 0.1 pC/N, along c. The largest voltage coefficient g of a plate with electrodes on its faces, which is d over the free crystal's permittivity, both along its normal, is 1.3 mV m/N, along c. The largest shear coefficient of any cut is 0.2 pC/N in size, with the field along any direction normal to c, and the shear in the plane normal to the field. The hydrostatic coefficient, which is the polarisation that an equal pressure on all sides gives, is 0.1 pC/N in size. For a field along the polar axis, in whichever sense gives the larger result, the least of the three principal strain coefficients is −0.1 pC/N. That is no further from zero than its error of 0.8 pC/N, so its sign isn't settled.", "No total e here reaches 0.1 C/m², and two programs' values can differ by 0.02 C/m², so e and the figures that follow from it are rough.", "For comparison, the crystal was relaxed again and calculated wholly in PBEsol, with a U of 3.32 eV on Co. Its volume there is the same. Its gap on the k-mesh is then 2.28 eV. That gives a largest longitudinal e of 0.03 C/m² and d of 0.1 pC/N. That relaxation, and any run in PBEsol with phonons or Berry phases, count in this record's times, but not in its values.", "The remaining notes are on the crystal's structure and ground state.", "The crystal's structure is within 0.1 Å of space group P4_122.", "The crystal's relaxation began in space group P4_122 with 28 atoms in the primitive cell, and didn't keep that symmetry."]}, "run_times": {"this_property": ["r²SCAN+U finite-difference Γ-point phonons with their ground state (56 atoms, 36 k-points, spin-polarised): 49 min on 16 vCPUs (AMD EPYC).", "r²SCAN+U single point with Berry-phase polarisation, 48 runs (56 atoms, spin-polarised): from 21 s (3×3×3 k-mesh) to 3.6 min (4×4×4 k-mesh) on 16 vCPUs (AMD EPYC), summing to 2.0 h.", "HSE06 single point (56 atoms, 3×3×3 k-mesh, spin-polarised): 76 min on 16 vCPUs (AMD EPYC).", "HSE06 DFPT permittivity and Born charges with their ground state (56 atoms, 3×3×3 k-mesh, further k-points of its own for the field's response, spin-polarised): 19 min on 32 vCPUs (AMD EPYC).", "PBEsol+U single point, 2 runs (56 atoms, 3×3×3 k-mesh, spin-polarised): 17 s each on 16 vCPUs (AMD EPYC).", "PBEsol+U search for the lowest filling of the orbitals (56 atoms, 4 k-points, spin-polarised, light settings): 75 s on 16 vCPUs (AMD EPYC).", "PBEsol+U relaxation, 2 runs (56 atoms, spin-polarised): 33 s (3×3×3 k-mesh, 6 steps) and 49 s (96 k-points, 2 steps) on 16 vCPUs (AMD EPYC).", "PBEsol+U single point with band energies, 2 runs (56 atoms, 96 k-points, spin-polarised): 47 s (bands at 9 k-points) and 83 s (bands at 33 k-points) on 16 vCPUs (AMD EPYC).", "PBEsol+U DFPT Γ-point phonons, permittivity and Born charges with their ground state (56 atoms, 36 k-points, 4×4×4 k-mesh for the field's response in a reduced basis, spin-polarised): 4.9 h on 32 vCPUs (AMD EPYC).", "PBEsol+U single point with Berry-phase polarisation, 5 runs (56 atoms, 3×3×3 k-mesh, spin-polarised): 16 to 39 s each on 16 vCPUs (AMD EPYC), summing to 2.3 min.", "Together these used 234 vCPU-hours."]}}